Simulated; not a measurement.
{"formula": "Hf2Zn2Al", "space_group": "P4/mbm", "property": "electric field gradients and quadrupole couplings", "method": {"name": "r²SCAN", "program": "dft", "known_error": "In our tests on 74 crystals, 83 quadrupole couplings of various elements lay typically 10% from the measured ones, and within 25% four times in five, though small ones can be far off."}, "notes": ["The gradients are for atoms at rest. Vzz is the tensor's principal value of largest size. A coupling is the size of eQVzz/h, for the isotope's tabulated quadrupole moment Q (Stone, IAEA, INDC(NDS)-0833, 2021).", "Spin–orbit coupling is left out, which can move the gradients at and beside Hf. In our tests it moved some heavy elements' by next to nothing, and Bi's in Bi₂Se₃ by over half."], "caution": "Some of these results are doubtful; see the notes after them.", "values": {"sites": {"Hf": {"Vzz_1e21_V_per_m2": -21.0, "asymmetry": 0.47, "isotope": "177Hf", "quadrupole_coupling_size_MHz": 1709, "highest_NQR_line_MHz": 358}, "Zn": {"Vzz_1e21_V_per_m2": -5.1, "asymmetry": 0.8, "isotope": "67Zn", "quadrupole_coupling_size_MHz": 15.0, "highest_NQR_line_MHz": 4.11}, "Al": {"Vzz_1e21_V_per_m2": 0.71, "asymmetry": 0.0, "Vzz_axis": "along c", "isotope": "27Al", "quadrupole_coupling_size_MHz": 2.53, "highest_NQR_line_MHz": 0.758}}}, "structure": {"cell": {"a": 6.497, "c": 4.144}, "sites": [["Hf", "4g", 0.1694, 0.6694, 0], ["Zn", "4h", 0.3682, 0.8682, 0.5], ["Al", "2b", 0, 0, 0.5]], "relaxed_in": "r²SCAN", "starting_structure": "a calculated one from the Alexandria database"}, "ground_state": {"method": "r²SCAN", "program": "dft", "energy_above_hull_meV_per_atom": 33, "magnetic_order": "none"}, "notes_on_the_results": {"notes": ["By Löwdin's projections, Al's p orbital along the axis of Vzz holds 0.97 electrons, and the two across it 1.04 each on average. These counts move charge from anions to cations, so they compare only between sites with like neighbours, and to about 0.03 electron. In our tests an imbalance of under 0.2 electron followed the gradient poorly.", "At Hf and Zn, a coarser mesh of k-points may change the gradient by up to a quarter, or by 0.04 × 10²¹ V/m² where it is small.", "Where the asymmetry is near 1, Vzz's sign and axis say little."]}, "run_times": {"this_property": ["r²SCAN single point with electric field gradients (10 atoms, 2,268 k-points): 12 s on 16 vCPUs (AMD EPYC).", "r²SCAN single point with electric field gradients (10 atoms, 1,078 k-points): 43 s on 4 vCPUs (Intel Xeon).", "r²SCAN single point (10 atoms, 504 k-points): 33 s on 4 vCPUs (Intel Xeon).", "Together these used 8.3 vCPU-minutes."]}}